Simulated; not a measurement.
{"fragment": "Ir(C2H4)2(acac)", "formula": "IrC9H15O2", "abbreviations": {"acac": "acetylacetonate, C5H7O2"}, "face": "Ir(111)", "about": "Part of a network of reactions for the thermal atomic layer deposition of Ir on itself. The slab was cut from the crystal at rev-vdW-DF2's lattice (a = 3.859 Å), and is 11.1 Å thick, with its lowest 67% of atoms held. In rev-vdW-DF2's tests of this slab with Cl, CO and an adatom, a finer k-mesh than the energies' moved an energy of adsorption by up to 0.02 eV (1.0%), a wider cell (where the site was the same) by 0.05 eV (2.3%), and more held layers by 0.06 eV (2.9%), where the percentages are of those energies' mean size.", "method": "Plane-wave PAW DFT. rev-vdW-DF2 made the structures and vibrations, from starts that learned potentials proposed, and r²SCAN+rVV10, optB88-vdW and RPBE are single points on those structures. optB88-vdW is close kin to rev-vdW-DF2, so their agreement shows little, and RPBE has no dispersion, so it binds large fragments too weakly. A star marks what is adsorbed. Each fragment is alone in its cell on a clean face, where a film that grows is crowded and rough. Energies are electronic, with no zero-point energy unless they say so. The slab is Ir150, with its lowest 100 atoms held, in a cell of 1.61 nm² by 30 Å, with a dipole correction. Its k-mesh is 2×2 shifted for structures and 3×3 shifted for energies, which are extrapolated from a Gaussian smearing of 0.2 eV. Each energy had a search for lower electronic states. rev-vdW-DF2's also tested for a magnet, and the other methods have spin only where it found one. Free molecules and solids were relaxed in rev-vdW-DF2 too, in cells and meshes of their own, and each method has one cutoff for them and the slab. Atoms count as bonded within 1.22 times the sum of their covalent radii plus 0.1 Å, and hollows of different stacking aren't told apart. Wavenumbers are with the slab held still, so by the reduced mass the stretch of a bond to one of its atoms is too low, by up to about half where that atom is much the lighter.", "search": "The learned potential PET-MAD relaxed 112 starts, which were made by bringing the free molecule down onto the face, and as that could put its centre on the slab, 72 more that were docked. It then tried 96 changes to the lowest. Another learned potential relaxed 144 more starts. DFT relaxed 4 of the proposed structures.", "known_errors": ["Against 9 binding energies of H, O and small molecules on Ru, Rh and Ir, derived from measurements, the mean absolute error was 0.33 eV (29% of the mean size) in rev-vdW-DF2, 0.49 (43%) in r²SCAN+rVV10, 0.33 (29%) in optB88-vdW and 0.29 (25%) in RPBE. In rev-vdW-DF2, all of them were too strong. RPBE's error is mostly that of NH₃ and two alkanes, which it binds too weakly or not at all. In rev-vdW-DF2, 7 differences between them of over 0.2 eV (0.61 on average) were 25% off, and 100% had the right sign. So rev-vdW-DF2 missed our pass mark (0.2 eV and 25%, with differences under 50% off and 85% right in sign). Trends between faces are barely tested. No measured case had a halogen, a precursor or a large ligand, or was on Mo or a compound.", "In all 26 whole reactions that were checked against tabulated enthalpies (of metal halides, carbonyls and RuO₄), all four methods put the way from the gaseous precursor to the film too far uphill, by a mean 1.6 to 1.9 eV a molecule (47% to 57% of the mean size). Their spread doesn't show this error, and how it's shared among the steps is unknown.", "A random 75 early fragments were searched again, about three times as hard and from another seed. In rev-vdW-DF2 that found a state over 0.1 eV lower (3% of a mean formation energy) in 6 of them, by at most 0.8 eV. The larger ones among them had had about 50 to 65 starts on PET-MAD, where later ones have 112."], "first_starts_that_became_something_else_on_PET-MAD": {"IrH(CH2CH)(C2H4)(acac)*": 23}, "adsorption_energy_eV": {"reaction": "Ir(C2H4)2(acac)(g) → Ir(C2H4)2(acac)*", "rev-vdW-DF2": -2.49, "r²SCAN+rVV10": -3.06, "optB88-vdW": -2.48, "RPBE": 0.33, "range": "3.39 eV, 162% of their mean size (0.58 eV without RPBE)", "signs": "differ, but only by RPBE's"}, "formation_energy_eV": {"reaction": "Ir(solid) + 9 CH4(g) + 2 H2O(g) → Ir(C2H4)2(acac)* + 12.5 H2(g)", "rev-vdW-DF2": 8.03, "r²SCAN+rVV10": 8.57, "optB88-vdW": 7.76, "RPBE": 12.0, "range": "4.24 eV, 47% of their mean size (0.81 eV without RPBE)", "signs": "agree"}, "desorption": {"about": "Whole, by detailed balance with an ideal gas, assuming that every collision sticks with no barrier, on 15 sites a nm². It may react sooner. The adsorbate's atoms vibrate harmonically on a rigid slab, with imaginary modes and those under 50 cm⁻¹ raised to that, which understates the entropy of what is loosely bound.", "°C": [200, 300, 400], "rev-vdW-DF2_zero_point_change_on_adsorbing_eV": -0.02, "free_energy_of_adsorption_at_10_Pa_eV": {"rev-vdW-DF2": [-0.91, -0.58, -0.26], "r²SCAN+rVV10": [-1.48, -1.15, -0.83], "optB88-vdW": [-0.91, -0.58, -0.25]}, "log10_rate_constant_per_s": {"rev-vdW-DF2": [-6.1, -1.5, 1.6], "r²SCAN+rVV10": [-12.2, -6.6, -2.6], "optB88-vdW": [-6.0, -1.5, 1.7], "range": [6.2, 5.1, 4.3]}, "unbound_at_this_structure_or_too_weakly_bound_for_a_rate_in": ["RPBE"]}, "in_rev-vdW-DF2": {"bonded": "Ir to 3 Ir; C to 1 Ir (×2); O to 1 Ir", "bonds_to_the_slab_Å": {"Ir1–Ir(s)": [2.76, 2.8, 3.04], "C18–Ir(s)": [2.19], "O19–Ir(s)": [2.04], "C20–Ir(s)": [2.17]}, "own_bonds_Å": {"Ir1–C2": 2.16, "Ir1–C5": 2.16, "C2–C5": 1.42, "Ir1–C8": 2.18, "Ir1–C11": 2.14, "C8–C11": 1.4, "C14–C18": 1.52, "Ir1–O19": 2.2, "C18–O19": 1.43, "C18–C20": 1.5, "C20–C22": 1.46, "C22–C23": 1.51, "Ir1–O27": 2.19, "C22–O27": 1.26}, "bader_charge_e": -0.01, "bader_charges_e": {"Ir1": 0.69, "C2": -0.09, "C5": -0.07, "C8": -0.08, "C11": -0.06, "C14": 0.03, "C18": 0.38, "O19": -0.95, "C20": -0.11, "C22": 0.82, "C23": 0.01, "O27": -1.08}, "work_function_eV": {"clean": 5.75, "with_it": 4.59}, "d_band_centre_of_the_bonded_atoms_when_clean_eV": -2.13, "largest_move_of_a_slab_atom_Å": 0.14, "wavenumbers_cm-1": "45 60 76 87 100 117 128 140 149 165 171 184 188 225 242 251 264 275 309 373 391 403 422 455 486 495 528 559 607 663 730 739 765 794 803 852 902 911 929 950 958 976 981 997 999 1010 1010 1057 1146 1168 1174 1177 1188 1229 1331 1340 1342 1395 1409 1413 1417 1418 1421 1469 1485 1508 2900 2926 2929 2947 2988 2996 3010 3013 3021 3031 3040 3065 3096 3097 3115", "poses_and_their_eV_above_it_on_the_structures_mesh": [["Ir to 3 Ir; C to 1 Ir (×2); O to 1 Ir", 0.0], ["Ir to 3 Ir; C to 1 Ir (×2); O to 1 Ir", 0.03], ["Ir to 2 Ir; C to 1 Ir (×3); O to 1 Ir (×2)", 0.11], ["Ir to 2 Ir; C to 1 Ir (×3); H to 1 Ir; O to 1 Ir", 0.15]], "structure_Å": "Ir1 0.00 0.00 2.43; C2 -0.14 -1.05 4.32; H3 0.53 -0.63 5.07; H4 -1.19 -1.10 4.62; C5 0.35 -1.94 3.33; H6 -0.34 -2.64 2.85; H7 1.40 -2.25 3.32; C8 2.07 0.33 3.01; H9 2.36 -0.40 3.77; H10 2.78 0.39 2.17; C11 1.29 1.44 3.35; H12 1.32 2.35 2.73; H13 0.92 1.58 4.37; C14 -3.95 -1.31 3.20; H15 -5.02 -1.06 3.22; H16 -3.85 -2.40 3.06; H17 -3.51 -1.03 4.18; C18 -3.26 -0.56 2.08; O19 -1.90 -1.01 1.99; C20 -3.37 0.93 2.12; H21 -4.42 1.22 2.29; C22 -2.51 1.77 2.94; C23 -3.09 3.05 3.49; H24 -3.50 2.85 4.49; H25 -3.91 3.42 2.85; H26 -2.31 3.82 3.58; O27 -1.33 1.50 3.31; Ir(s) -1.49 -1.01 -0.01; Ir(s) 1.23 -0.95 0.10; Ir(s) -0.10 1.42 0.07; Ir(s) -4.18 -0.97 0.13; Ir(s) -2.88 1.47 0.07"}, "run_times": ["a search for a fragment's poses with the learned potential PET-MAD (177 atoms): 3,212 s on 16 vCPUs (AMD EPYC).", "relaxations with a learned potential, and not DFT (177 atoms): 60 s on one shared H100.", "rev-vdW-DF2 relaxation of a slab, 5 runs (150 to 177 atoms): 177 to 949 s each on 16 vCPUs (AMD EPYC).", "a run of the DFT code that needed more memory, 2 runs (150 to 177 atoms): 260 to 472 s each on 16 vCPUs (AMD EPYC).", "rev-vdW-DF2 single point on a slab, with a search for lower electronic states, 2 runs (150 to 177 atoms): 962 to 1,077 s each on 32 vCPUs (AMD EPYC).", "r²SCAN+rVV10 single point on a slab, with a search for lower electronic states, 2 runs (150 to 177 atoms): 475 to 1,016 s each on 16 vCPUs (AMD EPYC).", "optB88-vdW single point on a slab, with a search for lower electronic states, 2 runs (150 to 177 atoms): 189 to 376 s each on 16 vCPUs (AMD EPYC).", "RPBE single point on a slab, with a search for lower electronic states, 2 runs (150 to 177 atoms): 123 to 260 s each on 16 vCPUs (AMD EPYC).", "rev-vdW-DF2 single point on a slab, with a search for lower electronic states (150 atoms): 111 s on 16 vCPUs (AMD EPYC).", "rev-vdW-DF2 force constants of an adsorbate by finite differences in the DFT code, 5 runs (177 atoms): 2,262 to 3,101 s each on 16 vCPUs (AMD EPYC)."]}